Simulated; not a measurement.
{"formula": "MgAg2Zn", "space_group": "P4/mmm", "property": "electric field gradients and quadrupole couplings", "method": {"name": "r²SCAN", "program": "dft", "known_error": "In our tests on 74 crystals, 83 quadrupole couplings of various elements lay typically 10% from the measured ones, and within 25% four times in five, though small ones can be far off."}, "notes": ["The gradients are for atoms at rest. Vzz is the tensor's principal value of largest size. A coupling is the size of eQVzz/h, for the isotope's tabulated quadrupole moment Q (Stone, IAEA, INDC(NDS)-0833, 2021)."], "caution": "Some of these results are doubtful; see the notes after them.", "values": {"sites": {"Mg": {"Vzz_1e21_V_per_m2": -0.3, "asymmetry": 0.0, "isotope": "25Mg", "quadrupole_coupling_size_MHz": 1.43, "highest_NQR_line_MHz": 0.43}, "Ag": {"Vzz_1e21_V_per_m2": 2.31, "asymmetry": 0.97}, "Zn": {"Vzz_1e21_V_per_m2": 1.22, "asymmetry": 0.0, "Vzz_axis": "along c", "isotope": "67Zn", "quadrupole_coupling_size_MHz": 3.61, "highest_NQR_line_MHz": 1.08}}}, "structure": {"cell": {"a": 4.314, "c": 3.579}, "sites": [["Mg", "1a", 0, 0, 0], ["Ag", "2e", 0, 0.5, 0.5], ["Zn", "1c", 0.5, 0.5, 0]], "relaxed_in": "r²SCAN", "starting_structure": "a calculated one from the Open Quantum Materials Database"}, "ground_state": {"method": "r²SCAN", "program": "dft", "energy_above_hull_meV_per_atom": 21, "magnetic_order": "none"}, "notes_on_the_results": {"notes": ["At Mg and Ag, a coarser mesh of k-points may change the gradient by up to a quarter, or by 0.04 × 10²¹ V/m² where it is small.", "Where the asymmetry is near 1, Vzz's sign and axis say little.", "The remaining notes are on the crystal's structure and ground state.", "Another structure of this formula, a measured one (COD 1509668) in space group Fm-3m, lies 17 meV per atom below the crystal."]}, "run_times": {"this_property": ["r²SCAN single point with electric field gradients (4 atoms, 15,162 k-points): 18 s on 16 vCPUs (Intel Xeon).", "r²SCAN single point with electric field gradients (4 atoms, 5,880 k-points): 58 s on 4 vCPUs (Intel Xeon).", "Together these used 8.7 vCPU-minutes."]}}